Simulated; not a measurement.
{"formula": "Tl2Ca2USe6", "space_group": "C2/m", "property": "refractive index and optical absorption", "method": {"name": "r²SCAN+rVV10 by independent particles, moved to HSE06's gap, without excitons, local fields, phonons or spin–orbit coupling", "program": "dft", "known_error": "In our tests on 54 crystals with direct gaps over 1.2 eV, it missed the refractive index measured below the gap by 3% on average, while Abbe numbers were about a quarter too high, and absorption near the edge was often only half the measured."}, "notes": ["The onsets share the error of HSE06's gap. In our three tests on gaps that end in an empty f level, HSE06 without spin–orbit coupling lay 0 to 1.1 eV above the measured optical gap.", "Coordinates of k are in the reciprocal axes of the conventional cell.", "The remaining notes are on the crystal's structure and ground state.", "Without spin–orbit coupling, a narrow gap in r²SCAN+rVV10 of a compound of Sb, Te, Hg or Tl can be too wide as well as too narrow.", "With spin–orbit coupling a gap in r²SCAN+rVV10 is usually too narrow, so it needn't be nearer the real one than the gap without."], "caution": "Some of these results are doubtful; see the notes after them.", "values": {"refractive_index_at_long_wavelengths": 2.58, "electronic_permittivity": 6.66, "refractive_index_at_589_nm": 2.92, "refractive_index_at_589_nm_by_polarisation": {"at 6° from a": 2.77, "nearly perpendicular to the ab plane": 2.99, "along b": 3.0}, "birefringence_at_long_wavelengths": 0.148, "birefringence_at_589_nm": 0.234, "abbe_number": null, "onset_of_direct_absorption_at_1_per_μm_eV": 2.36, "onset_above_band_gap_eV": 0.49, "onset_of_direct_absorption_at_10_per_μm_eV": 2.67, "direct_absorption_at_589_nm_per_μm": 0.22, "efficiency_of_an_ideal_solar_cell_0.5_μm_thick_by_direct_absorption_percent": 13.5}, "structure": {"cell": {"a": 7.194, "b": 12.397, "c": 7.924, "beta": 108.33}, "sites": [["Tl", "4g", 0, 0.1719, 0], ["Ca", "4h", 0, 0.3329, 0.5], ["U", "2c", 0, 0, 0.5], ["Se", "4i", 0.2333, 0, 0.2902], ["Se", "8j", 0.2255, 0.1529, 0.7073]], "relaxed_in": "r²SCAN+rVV10", "starting_structure": "a calculated one from the Alexandria database"}, "ground_state": {"method": "r²SCAN+rVV10", "program": "dft", "energy_above_hull_meV_per_atom": 76, "magnetic_order": "none"}, "notes_on_the_results": {"notes": ["Every transition is moved up by 1.09 eV, which makes the least direct gap 2.01 eV, as in HSE06. The band gap in HSE06 is 1.88 eV, and without phonons nothing is absorbed between the two.", "The transition across r²SCAN+rVV10's least direct gap, at a point near k = (0.02, 0.53, −0.49), is forbidden or nearly so: its Kane energy 2|p|²/m is under 0.01 eV. The first transition at that point whose mean Kane energy is 1 eV or more lies 2.16 eV higher.", "Direct absorption that is under 1 per μm, but can still matter in a thick piece, begins at the least direct gap of 2.01 eV.", "Some polarisation reaches 1 per μm at 2.29 eV, and at 2.49 eV all of them do, a spread of 0.20 eV. The first polarisation lies at 6° from a and the last at 20° from c, 57° apart.", "Up to 9 eV, the mean ε₂, smoothed by 0.1 eV, has peaks of 8.1 at 3.2 eV and 10 at 5.6 eV.", "Light of 589 nm lies above the direct gap, so the index there is the real part of a complex one, which we haven't tested and which can change fast with the wavelength. The mean index rises by 0.4658 from 656 to 486 nm, for an Abbe number of 4.1, which doesn't count, since the crystal absorbs at or near those wavelengths.", "Sunlight (AM1.5G) offers 17.5 mA/cm² above the band gap of 1.88 eV, of which a film 500 nm thick on a mirror, with no reflection at its front, absorbs 9.4 by direct transitions. With only the radiative loss of a perfect absorber with that gap, a film's efficiency would be 13.5%. That is as uncertain as the absorption near the edge.", "The shift exceeds the gap that it corrects, so the strength of the absorption near the edge is uncertain. With an empty 5f shell, the real absorption can begin far under HSE06's gap. UO₃'s begins about 1 eV under it (Wei et al., Chem. Sci. 16, 6744, 2025), and uranyl salts absorb from 2.5 eV (Skrodzki et al., Sci. Rep. 8, 11629, 2018), though our HSE06 gives UO₂F₂ a gap of 5.0 eV. If p, d or f levels of Tl and uranium form a band edge, spin–orbit coupling mixes them, which can brighten a weak or forbidden transition, though not one that parity forbids, and can shrink the spread between polarisations. r²SCAN+rVV10 misplaces the f levels of uranium, so the transitions from or to them are unreliable.", "Spin–orbit coupling, which is left out, narrows the least direct gap by 0.32 eV, and may move the onsets by as much. The absorption at 589 nm could then be much stronger. A solar cell's efficiency could be far from this one."]}, "run_times": {"this_property": ["HSE06 single point with band energies (11 atoms, 48 k-points, bands at 7 k-points): 4.0 min on 16 vCPUs (Intel Xeon).", "r²SCAN+rVV10 single point with independent-particle optics (11 atoms, 100 k-points, 159 bands, k·p interpolation between the k-points): 2.4 min on 4 vCPUs (Intel Xeon).", "r²SCAN+rVV10 single point with independent-particle optics (11 atoms, 100 k-points, 1 k-point for the optics, 40 empty bands): 32 s on 16 vCPUs (Intel Xeon).", "Together these used 82 vCPU-minutes."]}}